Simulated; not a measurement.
{"formula": "Y3BS6", "space_group": "Cmc2_1", "property": "band gap", "method": {"name": "HSE06, without phonons or spin–orbit coupling, but for the values that name the coupling", "program": "dft", "known_error": "In our tests on 150 semiconductors to which it gave 1 to 4 eV, HSE06 missed the measured gap by 0.3 eV on average, and was up to about 1 eV too narrow in ionic ones."}, "notes": ["HSE06's band edges were sought on its k-mesh, at points where the ground state's bands lie at or near their edges, and where its own levels pointed to a narrower gap. So a place that symmetry doesn't fix is usually taken from those bands, and is only rough.", "Coordinates of k are in the reciprocal axes of the conventional cell."], "values": {"band_gap_eV": 2.88, "gap_type": "indirect", "valence_top_at": "zone-boundary point k = (0, 1, 0)", "conduction_bottom_at": "near k = (0, 1, 0.17)", "least_direct_gap_eV": 2.91, "least_direct_gap_at": "zone-boundary point k = (0, 1, 0)", "band_gap_with_spin_orbit_eV": 2.88}, "structure": {"cell": {"a": 10.594, "b": 13.019, "c": 6.249}, "sites": [["Y", "4a", 0, 0.101, 0], ["Y", "8b", 0.1829, 0.3983, 0.0941], ["B", "4a", 0, 0.3039, 0.6433], ["S", "4a", 0, 0.292, 0.3317], ["S", "4a", 0, 0.4454, 0.7577], ["S", "8b", 0.1484, 0.2426, 0.7783], ["S", "8b", 0.1623, 0.0304, 0.2979]], "relaxed_in": "r²SCAN", "starting_structure": "a calculated one from the Alexandria database"}, "ground_state": {"method": "r²SCAN", "program": "dft", "energy_above_hull_meV_per_atom": 49, "band_gap_eV": 2.27, "magnetic_order": "none"}, "notes_on_the_results": {"notes": ["At their nearest, the two edges' k-points lie 0.17 Å⁻¹ apart.", "Spin–orbit coupling doesn't change the gap in r²SCAN on this structure, and so is taken not to change HSE06's."]}, "run_times": {"this_property": ["HSE06 single point with band energies (20 atoms, 36 k-points, bands at 7 k-points): 66 s on 16 vCPUs (AMD EPYC).", "r²SCAN+SOC single point with band energies (20 atoms, 24 k-points, with a search for the band edges over many further k-points): 90 s on 16 vCPUs (AMD EPYC).", "Together these used 42 vCPU-minutes.", "Of these, the runs added for a study of the band edges with spin–orbit coupling (methods run: r²SCAN+SOC) used 24 vCPU-minutes.", "A calculation may also rest on runs that weren't added for it."]}}